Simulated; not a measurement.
{"series": "Ions by the loss of H from MHPh, in the gas", "what_changes": "the central atom, M", "about": "These values are gathered from the members' own records, and the series may have further members that aren't given here. A pair of members is compared in the methods that have both. The methods disagree on it if two put it in opposite orders, each by more than any stated margin, and it's otherwise too close to tell if one is within that margin. Signs are counted likewise. A percentage is null where the mean size is within the margin. Agreement between methods doesn't show that they're right.", "quantities": [{"quantity": "the threshold at 0 K of dissociative attachment, with the electron on what is lost, in eV", "methods_and_checks": ["A threshold is the least energy that an electron has to bring for the parts at rest, with no barrier or resonance calculated, and a negative one means that the step gives out energy. Single points in PySCF, in a triple-zeta basis with diffuse functions (quadruple zeta for CCSD(T)), on ωB97X-D3(BJ) structures, with a shared spin–orbit shift and, unless the value is vertical, zero-point energy. A member may never have been made. Each ion has the lowest form that any start reached. Other isomers weren't searched for, and may lie lower. Thresholds of attachment aren't checked against measurements."], "members": [{"member": "e⁻ + ZnHPh → ZnPh + H⁻", "ωB97M-V": 2.63, "PBE0-D3(BJ)": 2.63, "r²SCAN-D4": 2.61, "B2GP-PLYP-D3(BJ)": 2.77, "CCSD(T)": 2.68}, {"member": "e⁻ + AlHPh → AlPh + H⁻", "ωB97M-V": 1.07, "PBE0-D3(BJ)": 1.42, "r²SCAN-D4": 1.54, "B2GP-PLYP-D3(BJ)": 1.42, "CCSD(T)": 1.23}, {"member": "e⁻ + AsHPh → AsPh + H⁻", "ωB97M-V": 2.14, "PBE0-D3(BJ)": 2.25, "r²SCAN-D4": 2.22, "B2GP-PLYP-D3(BJ)": 2.3, "CCSD(T)": 2.17}, {"member": "e⁻ + SeHPh → SePh + H⁻", "ωB97M-V": 2.24, "PBE0-D3(BJ)": 2.36, "r²SCAN-D4": 2.31, "B2GP-PLYP-D3(BJ)": 2.49, "CCSD(T)": 2.35}, {"member": "e⁻ + TeHPh → TePh + H⁻", "ωB97M-V": 1.84, "PBE0-D3(BJ)": 1.96, "r²SCAN-D4": 1.87, "B2GP-PLYP-D3(BJ)": 2.05, "CCSD(T)": 1.93}], "agreement": {"margin": 0.05, "all methods": {"on_each_member's_sign": {"agree": 5, "disagree": 0}, "on_each_pair's_order": {"agree": 10, "disagree": 0}}, "PBE0-D3(BJ) against ωB97M-V": {"on_each_member's_sign": {"agree": 5, "disagree": 0}, "on_each_pair's_order": {"agree": 10, "disagree": 0}, "mean_difference": 0.14, "mean_absolute_difference_as_percent_of_the_mean_size": 7.1, "mean_absolute_difference_in_changes_between_members_as_percent_of_their_mean_size": 20.2}, "r²SCAN-D4 against ωB97M-V": {"on_each_member's_sign": {"agree": 5, "disagree": 0}, "on_each_pair's_order": {"agree": 10, "disagree": 0}, "mean_difference": 0.126, "mean_absolute_difference_as_percent_of_the_mean_size": 6.8, "mean_absolute_difference_in_changes_between_members_as_percent_of_their_mean_size": 29.3}, "B2GP-PLYP-D3(BJ) against ωB97M-V": {"on_each_member's_sign": {"agree": 5, "disagree": 0}, "on_each_pair's_order": {"agree": 10, "disagree": 0}, "mean_difference": 0.222, "mean_absolute_difference_as_percent_of_the_mean_size": 11.2, "mean_absolute_difference_in_changes_between_members_as_percent_of_their_mean_size": 14.5}, "CCSD(T) against ωB97M-V": {"on_each_member's_sign": {"agree": 5, "disagree": 0}, "on_each_pair's_order": {"agree": 10, "disagree": 0}, "mean_difference": 0.088, "mean_absolute_difference_as_percent_of_the_mean_size": 4.4, "mean_absolute_difference_in_changes_between_members_as_percent_of_their_mean_size": 9.1}}}, {"quantity": "the threshold at 0 K of dissociative ionisation, in eV", "methods_and_checks": ["A threshold is the least energy that an electron has to bring for the parts at rest, with no barrier or resonance calculated, and a negative one means that the step gives out energy. Single points in PySCF, in a triple-zeta basis with diffuse functions (quadruple zeta for CCSD(T)), on ωB97X-D3(BJ) structures, with a shared spin–orbit shift and, unless the value is vertical, zero-point energy. A member may never have been made. Each ion has the lowest form that any start reached. Other isomers weren't searched for, and may lie lower. The check that follows covers only the members that are marked as within it. On 16 measured thresholds of dissociative ionisation (of halomethanes, three hydrides and three carbonyls), ωB97M-V is off by a mean of 0.25 eV (2.1%), which passes the limit of 3% that was set beforehand, as do its trends."], "members": [{"member": "e⁻ + ZnHPh → ZnPh⁺ + H + 2 e⁻", "ωB97M-V": 10.5, "PBE0-D3(BJ)": 10.32, "r²SCAN-D4": 10.46, "B2GP-PLYP-D3(BJ)": 10.33, "CCSD(T)": 10.51}, {"member": "e⁻ + AlHPh → AlPh⁺ + H + 2 e⁻", "ωB97M-V": 9.4, "PBE0-D3(BJ)": 9.43, "r²SCAN-D4": 9.53, "B2GP-PLYP-D3(BJ)": 9.42, "CCSD(T)": 9.64}, {"member": "e⁻ + AsHPh → AsPh⁺ + H + 2 e⁻", "ωB97M-V": 10.6, "PBE0-D3(BJ)": 10.55, "r²SCAN-D4": 10.64, "B2GP-PLYP-D3(BJ)": 10.42, "CCSD(T)": 10.67}, {"member": "e⁻ + SeHPh → SePh⁺ + H + 2 e⁻", "ωB97M-V": 11.25, "PBE0-D3(BJ)": 11.1, "r²SCAN-D4": 11.09, "B2GP-PLYP-D3(BJ)": 11.19, "CCSD(T)": 11.38}, {"member": "e⁻ + TeHPh → TePh⁺ + H + 2 e⁻", "ωB97M-V": 10.57, "PBE0-D3(BJ)": 10.4, "r²SCAN-D4": 10.36, "B2GP-PLYP-D3(BJ)": 10.44, "CCSD(T)": 10.62}], "agreement": {"margin": 0.05, "all methods": {"on_each_member's_sign": {"agree": 5, "disagree": 0}, "on_each_pair's_order": {"agree": 8, "disagree": 1, "too_close_to_tell": 1}}, "PBE0-D3(BJ) against ωB97M-V": {"on_each_member's_sign": {"agree": 5, "disagree": 0}, "on_each_pair's_order": {"agree": 9, "disagree": 0, "too_close_to_tell": 1}, "mean_difference": -0.104, "mean_absolute_difference_as_percent_of_the_mean_size": 1.1, "mean_absolute_difference_in_changes_between_members_as_percent_of_their_mean_size": 14.2}, "r²SCAN-D4 against ωB97M-V": {"on_each_member's_sign": {"agree": 5, "disagree": 0}, "on_each_pair's_order": {"agree": 8, "disagree": 1, "too_close_to_tell": 1}, "mean_difference": -0.048, "mean_absolute_difference_as_percent_of_the_mean_size": 1.1, "mean_absolute_difference_in_changes_between_members_as_percent_of_their_mean_size": 23.2}, "B2GP-PLYP-D3(BJ) against ωB97M-V": {"on_each_member's_sign": {"agree": 5, "disagree": 0}, "on_each_pair's_order": {"agree": 9, "disagree": 0, "too_close_to_tell": 1}, "mean_difference": -0.104, "mean_absolute_difference_as_percent_of_the_mean_size": 1.1, "mean_absolute_difference_in_changes_between_members_as_percent_of_their_mean_size": 13.4}, "CCSD(T) against ωB97M-V": {"on_each_member's_sign": {"agree": 5, "disagree": 0}, "on_each_pair's_order": {"agree": 9, "disagree": 0, "too_close_to_tell": 1}, "mean_difference": 0.1, "mean_absolute_difference_as_percent_of_the_mean_size": 1.0, "mean_absolute_difference_in_changes_between_members_as_percent_of_their_mean_size": 14.2}}}, {"quantity": "the threshold at 0 K of dissociative attachment, with the electron on what remains, in eV", "methods_and_checks": ["A threshold is the least energy that an electron has to bring for the parts at rest, with no barrier or resonance calculated, and a negative one means that the step gives out energy. Single points in PySCF, in a triple-zeta basis with diffuse functions (quadruple zeta for CCSD(T)), on ωB97X-D3(BJ) structures, with a shared spin–orbit shift and, unless the value is vertical, zero-point energy. A member may never have been made. Each ion has the lowest form that any start reached. Other isomers weren't searched for, and may lie lower. Thresholds of attachment aren't checked against measurements."], "members": [{"member": "e⁻ + ZnHPh → ZnPh⁻ + H", "ωB97M-V": 2.22, "PBE0-D3(BJ)": 2.12, "r²SCAN-D4": 2.22, "B2GP-PLYP-D3(BJ)": 2.15, "CCSD(T)": 2.2}, {"member": "e⁻ + AlHPh → AlPh⁻ + H", "ωB97M-V": 1.7, "PBE0-D3(BJ)": 1.59, "r²SCAN-D4": 1.66, "B2GP-PLYP-D3(BJ)": 1.73, "CCSD(T)": 1.66}, {"member": "e⁻ + AsHPh → AsPh⁻ + H", "ωB97M-V": 1.72, "PBE0-D3(BJ)": 1.63, "r²SCAN-D4": 1.63, "B2GP-PLYP-D3(BJ)": 1.59, "CCSD(T)": 1.67}, {"member": "e⁻ + SeHPh → SePh⁻ + H", "ωB97M-V": 0.83, "PBE0-D3(BJ)": 0.78, "r²SCAN-D4": 0.78, "B2GP-PLYP-D3(BJ)": 0.76, "CCSD(T)": 0.81}, {"member": "e⁻ + TeHPh → TePh⁻ + H", "ωB97M-V": 0.57, "PBE0-D3(BJ)": 0.51, "r²SCAN-D4": 0.5, "B2GP-PLYP-D3(BJ)": 0.5, "CCSD(T)": 0.54}], "agreement": {"margin": 0.05, "all methods": {"on_each_member's_sign": {"agree": 5, "disagree": 0}, "on_each_pair's_order": {"agree": 9, "disagree": 0, "too_close_to_tell": 1}}, "PBE0-D3(BJ) against ωB97M-V": {"on_each_member's_sign": {"agree": 5, "disagree": 0}, "on_each_pair's_order": {"agree": 9, "disagree": 0, "too_close_to_tell": 1}, "mean_difference": -0.082, "mean_absolute_difference_as_percent_of_the_mean_size": 5.8, "mean_absolute_difference_in_changes_between_members_as_percent_of_their_mean_size": 3.8}, "r²SCAN-D4 against ωB97M-V": {"on_each_member's_sign": {"agree": 5, "disagree": 0}, "on_each_pair's_order": {"agree": 9, "disagree": 0, "too_close_to_tell": 1}, "mean_difference": -0.05, "mean_absolute_difference_as_percent_of_the_mean_size": 3.6, "mean_absolute_difference_in_changes_between_members_as_percent_of_their_mean_size": 5.0}, "B2GP-PLYP-D3(BJ) against ωB97M-V": {"on_each_member's_sign": {"agree": 5, "disagree": 0}, "on_each_pair's_order": {"agree": 9, "disagree": 0, "too_close_to_tell": 1}, "mean_difference": -0.062, "mean_absolute_difference_as_percent_of_the_mean_size": 5.3, "mean_absolute_difference_in_changes_between_members_as_percent_of_their_mean_size": 7.6}, "CCSD(T) against ωB97M-V": {"on_each_member's_sign": {"agree": 5, "disagree": 0}, "on_each_pair's_order": {"agree": 9, "disagree": 0, "too_close_to_tell": 1}, "mean_difference": -0.032, "mean_absolute_difference_as_percent_of_the_mean_size": 2.3, "mean_absolute_difference_in_changes_between_members_as_percent_of_their_mean_size": 1.9}}}]}